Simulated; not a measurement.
{"formula": "AlSiO3", "space_group": "P-31m", "property": "band gap", "method": {"name": "HSE06, without phonons or spin–orbit coupling, but for the values that name the coupling", "program": "dft"}, "structure": {"cell": {"a": 4.712, "c": 5.587}, "sites": [["Al", "2c", "1/3", "2/3", 0], ["Si", "2e", 0, 0, 0.292], ["O", "6k", 0.33, 0, 0.1871]], "relaxed_in": "r²SCAN", "starting_structure": "a calculated one from the Alexandria database"}, "values": {"band_gap_eV": 6.82, "gap_type": "indirect", "valence_top_at": "A", "conduction_bottom_at": "L", "least_direct_gap_eV": 7.2, "least_direct_gap_at": "A", "band_gap_with_spin_orbit_eV": 6.82}, "ground_state": {"method": "r²SCAN", "program": "dft", "energy_above_hull_meV_per_atom": 82, "band_gap_eV": 5.89, "magnetic_order": "none"}, "notes_on_the_results": {"notes": ["Spin–orbit coupling doesn't change the gap in r²SCAN on this structure, and so is taken not to change HSE06's."], "on_the_method": {"known_error": "In our tests on 19 crystals other than halides to which it gave over 6 eV, HSE06 missed the measured gap, mostly an edge of absorption, by 0.65 eV on average, and was usually too narrow."}}, "run_times": {"this_property": ["HSE06 single point with band energies (10 atoms, 4×4×4 k-mesh, bands at 5 k-points): 11 s on 16 vCPUs (AMD EPYC).", "r²SCAN+SOC single point with band energies (10 atoms, 100 k-points, with a search for the band edges over many further k-points): 5 s on 16 vCPUs (AMD EPYC).", "Together these used 4.3 vCPU-minutes.", "Of these, the runs added for a study of the band edges with spin–orbit coupling (methods run: r²SCAN+SOC) used 80 vCPU-seconds.", "A calculation may also rest on runs that weren't added for it."]}}